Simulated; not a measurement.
{"formula": "C15H22AlNO", "space_group": "P-1", "property": "orbital make-up of the electronic states", "method": {"name": "r²SCAN+rVV10, with Löwdin's projections of the states", "program": "our DFT code", "known_error": "In our tests on 61 crystals, our DFT code and VASP agreed within 0.05 eV on a centre and 1 point on a share nine times in ten, but another choice of orbitals often changes a share by 10 to 60% of itself, and typically moves a centre by 0.1 eV, or by 0.3 for an early metal's d and 0.7 for a metal's p."}, "notes": ["Our DFT code projects the states on free atoms' orbitals, made orthogonal by Löwdin's method, and our own script averages over energy, so counts and shares are approximate.", "A shell's centre is the mean energy of the middle 80% of its filled states, over all its element's atoms, and its marks are the means around their 10% and 90% points. Its count includes its share of the bonds, so a formally empty shell has one too.", "Energies are from the valence-band top, and states are counted down to −12 eV. A shell may have gaps between its marks, so its centre is a mean and needn't be a level. Weight in a distant band can pull a mark far out, and the centre too.", "The shares of the highest filled and the lowest empty state are means over any states that are degenerate with them. Those within 0.3 eV can differ, since a flatter band nearby can outweigh that state.", "The rest of the states lies in shells that aren't named, such as most elements' outer s, or in no orbital, as between the atoms.", "The remaining notes are on the crystal's structure and ground state.", "In a crystal of molecules, the gap in r²SCAN+rVV10 was typically 35 to 45% narrower than by G₀W₀ in our tests."], "caution": "Some of these results are doubtful; see the notes after them.", "values": {"filled_shells": {"N 2p": {"electrons_per_atom": 3.6, "centre_eV": -2.97, "lower_mark_eV": -9.0, "upper_mark_eV": -0.4}, "H 1s": {"electrons_per_atom": 0.7, "centre_eV": -5.11, "lower_mark_eV": -10.6, "upper_mark_eV": -2.4}, "Al 3p": {"electrons_per_atom": 1.2, "centre_eV": -3.51, "lower_mark_eV": -10.9, "upper_mark_eV": -0.3}, "C 2p": {"electrons_per_atom": 3.0, "centre_eV": -4.03, "lower_mark_eV": -8.1, "upper_mark_eV": -0.7}, "O 2p": {"electrons_per_atom": 4.4, "centre_eV": -4.98, "lower_mark_eV": -8.8, "upper_mark_eV": -1.4}}, "shares_within_0.3_eV_of_the_valence_band_top_percent": {"C 2p": 76, "Al 3p": 7, "H 1s": 4, "N 2p": 4, "O 2p": 3, "the rest": 5}, "shares_within_0.3_eV_of_the_conduction_band_bottom_percent": {"C 2p": 70, "N 2p": 19, "H 1s": 4, "Al 3p": 2, "the rest": 5}, "shares_of_the_highest_filled_state_percent": {"C 2p": 78, "Al 3p": 7, "H 1s": 4, "N 2p": 4, "O 2p": 2, "the rest": 4}, "shares_of_the_lowest_empty_state_percent": {"C 2p": 68, "N 2p": 19, "H 1s": 5, "Al 3p": 2, "the rest": 6}}, "structure": {"cell": {"a": 7.658, "b": 7.877, "c": 12.502, "alpha": 71.16, "beta": 86.02, "gamma": 82.74}, "sites": [["N", "2i", 0.2462, 0.4795, 0.4999], ["H", "2i", -0.0241, 0.7443, 0.8422], ["H", "2i", 0.0582, 0.0185, 0.2016], ["H", "2i", 0.0348, 0.2089, 0.5589], ["H", "2i", 0.0665, 0.8714, 0.7118], ["H", "2i", 0.0671, 0.3987, 0.9318], ["H", "2i", 0.1125, 0.1312, 0.4436], ["H", "2i", 0.0991, 0.2712, 0.7333], ["H", "2i", 0.1599, 0.3662, 0.2728], ["H", "2i", 0.1813, 0.5501, 0.7413], ["H", "2i", 0.21, 0.1051, 0.0374], ["H", "2i", 0.2338, 0.789, 0.5637], ["H", "2i", 0.255, 0.1178, 0.5524], ["H", "2i", 0.2697, 0.4598, 0.9616], ["H", "2i", 0.3286, 0.2331, 0.7029], ["H", "2i", 0.3445, 0.8501, 0.2894], ["H", "2i", 0.3987, 0.4547, 0.7789], ["H", "2i", 0.4207, 0.1647, 0.9749], ["H", "2i", 0.4128, 0.8633, 0.4701], ["H", "2i", 0.4394, 0.6579, 0.5845], ["H", "2i", 0.4095, 0.1196, 0.1773], ["H", "2i", 0.4784, 0.8518, 0.7124], ["H", "2i", 0.5265, 0.6693, 0.8352], ["Al", "2i", 0.2554, 0.8722, 0.876], ["C", "2i", 0.0396, 0.8667, 0.7999], ["C", "2i", 0.1465, 0.2001, 0.5009], ["C", "2i", 0.1978, 0.4483, 0.3201], ["C", "2i", 0.1977, 0.3842, 0.4376], ["C", "2i", 0.21, 0.3816, 0.9188], ["C", "2i", 0.2309, 0.2647, 0.7631], ["C", "2i", 0.2502, 0.6196, 0.2636], ["C", "2i", 0.2504, 0.6926, 0.144], ["C", "2i", 0.2497, 0.759, 0.041], ["C", "2i", 0.2604, 0.4309, 0.7928], ["C", "2i", 0.2789, 0.1843, 0.9626], ["C", "2i", 0.2986, 0.6426, 0.4466], ["C", "2i", 0.3026, 0.7173, 0.3295], ["C", "2i", 0.3502, 0.7444, 0.5198], ["C", "2i", 0.4836, 0.8145, 0.8047], ["O", "2i", 0.2469, 0.1159, 0.8705]], "relaxed_in": "r²SCAN+rVV10", "starting_structure": "a measured one from the Crystallography Open Database"}, "ground_state": {"method": "r²SCAN+rVV10", "program": "our DFT code", "energy_above_hull_meV_per_atom": 244, "magnetic_order": "none"}, "notes_on_the_results": {"notes": ["What a shell has below the lowest energy that is counted, as in the 2s bands of N, O and F, is left out, so its count can be short. That limit may run through a band here, so the marks and centres of H 1s and Al 3p may depend on it.", "The remaining notes are on the crystal's structure and ground state.", "Its volume ends 7% smaller than in the measured structure from which it began. The calculation leaves out thermal and zero-point expansion."]}, "run_times": {"this_property": ["Our DFT code, r²SCAN+rVV10 single point with density of states (80 atoms, 48 k-points, 320-point k-mesh for the density of states): 5.8 min on 16 vCPUs (Intel Xeon)."]}}